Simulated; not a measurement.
{"material": "amorphous Al₇₇Hf₁₇Sr₆ oxynitride with 7% N", "nominal_atomic_percent": {"Al": 30.77, "Hf": 6.79, "N": 4.2, "O": 55.84, "Sr": 2.4}, "how_its_cells_were_made": "The learned potential PET-MAD-S 1.6 cooled 6 melts of about 99 atoms (starting temperature 3200 to 3700 K) at 71 to 82 K/ps, with its pressure corrected to DFT's, to 45% of their starting temperature, and then to 300 K in a few ps. VASP, in r²SCAN+rVV10 without spin, then relaxed each glass's atoms and volume at 0 K. Springs kept the hot anions from pairing. So fast a quench leaves more disorder than a real glass has, and the composition may really crystallise or unmix.", "cell": "Number 5 of 6. One cell's values scatter about the glass's.", "atoms_in_the_cell": {"Al": 30, "Hf": 7, "N": 4, "O": 56, "Sr": 3}, "structure": {"method": "A learned potential's quench, last relaxed in r²SCAN+rVV10 by our DFT code.", "cubic_cell_side_angstrom": 10.543, "positions_angstrom": {"Al": [[9.77, 0.9, 3.82], [10.48, 9.61, 1.02], [7.71, 8.31, 2.39], [6.36, 9.5, 8.79], [4.14, 7.19, 9.48], [3.05, 5.99, 1.94], [1.73, 4.01, 7.79], [2.58, 10.01, 4.82], [8.82, 6.22, 4.22], [8.81, 2.24, 7.58], [3.48, 2.59, 5.69], [10.46, 4.68, 2.23], [8.12, 7.34, 7.36], [4.97, 4.76, 4.02], [0.22, 7.51, 2.6], [4.41, 0.64, 7.25], [2.37, 9.68, 9.27], [7.18, 5.63, 1.61], [7.77, 0.53, 0.71], [5.17, 8.23, 1.05], [6.39, 3.08, 6.29], [9.59, 5.17, 7.05], [2.55, 9.92, 1.75], [3.34, 3.68, 10.39], [9.92, 8.94, 5.3], [5.97, 4.44, 9.26], [8.77, 4.61, 9.83], [7.06, 0.26, 5.56], [5.68, 5.86, 7.07], [9.97, 3.29, 4.82]], "Hf": [[5.25, 0.03, 3.05], [1.01, 0.96, 6.79], [6.92, 2.79, 2.88], [5.22, 7.75, 4.68], [9.72, 9.51, 8.69], [2.87, 2.46, 2.48], [4.76, 1.2, 0.05]], "N": [[3.04, 0.39, 3.22], [8.77, 5.48, 2.51], [5.19, 1.81, 1.92], [3.0, 0.81, 6.07]], "O": [[7.15, 4.91, 10.47], [0.72, 5.42, 7.4], [7.95, 2.14, 1.3], [1.14, 9.96, 8.07], [1.21, 6.08, 2.11], [6.53, 0.37, 9.95], [2.84, 2.07, 0.42], [3.33, 4.35, 1.45], [3.76, 0.25, 8.87], [4.79, 5.79, 5.59], [4.94, 5.83, 8.71], [9.56, 8.35, 6.9], [4.97, 8.48, 2.82], [10.17, 4.57, 0.34], [8.71, 3.04, 9.09], [0.35, 1.79, 4.99], [2.56, 3.9, 6.3], [6.39, 3.88, 4.77], [5.38, 8.4, 9.75], [8.86, 5.9, 8.52], [9.26, 0.03, 10.45], [1.09, 2.43, 8.14], [6.4, 1.3, 4.2], [4.22, 9.89, 0.99], [4.88, 2.34, 6.76], [7.87, 8.65, 8.65], [0.87, 9.82, 5.25], [5.91, 9.62, 4.85], [0.02, 8.46, 10.11], [7.4, 7.45, 3.93], [8.81, 2.43, 3.81], [5.95, 10.31, 7.27], [6.54, 4.35, 7.55], [0.99, 3.18, 2.37], [6.72, 7.31, 1.29], [10.23, 7.49, 4.29], [3.81, 3.31, 4.09], [9.59, 0.7, 7.59], [8.58, 6.1, 5.99], [1.43, 8.67, 2.18], [6.42, 7.39, 6.81], [3.87, 6.12, 3.46], [3.87, 6.96, 0.7], [2.73, 7.98, 8.96], [7.48, 1.76, 6.55], [2.47, 4.59, 9.26], [4.92, 3.15, 9.77], [10.48, 4.85, 4.3], [3.39, 8.45, 5.15], [10.33, 0.37, 2.28], [1.63, 10.3, 0.27], [9.43, 3.51, 6.5], [9.4, 8.38, 1.91], [5.99, 4.65, 2.48], [8.75, 10.25, 4.84], [7.07, 9.94, 1.94]], "Sr": [[0.13, 2.11, 0.18], [0.89, 6.39, 9.72], [2.02, 6.14, 5.28]]}}, "density": {"method": "The volume that VASP's r²SCAN+rVV10 gave after the learned potential's quench.", "known_error": "It was 4% from the measured density (root mean square) in 45 oxide glasses and dense films.", "g_per_cm3": 4.64}, "thermal_conductivity": {"method": "Calculated by the harmonic theory of Allen and Feldman, in r²SCAN+rVV10 without spin, by our plane-wave PAW DFT code. That relaxed the cell's atoms again at its volume, to 0.003 eV/Å, and found its force constants by perturbation theory, at 500 eV and Γ. They were interpolated to 4×4×4 wavevectors, with the long-ranged forces of the Born charges. A mode's diffusivity sums its couplings to the others by the heat flux, and we gave that sum's delta function a Gaussian's standard deviation of 1.4 meV, which is four spacings of the lower half of the modes. The modes have Bose–Einstein statistics, and the structure is frozen at every temperature. Anharmonicity, the long free paths of sound waves, any electrons' heat and a film's interfaces are left out.", "known_error": "It usually reads low, and it failed its check on films. For about 55 bulk oxide glasses at room temperature, it gave a median 0.8 of the measured value, and 0.65 to 1.1 for eight in ten. About a quarter of those were measured as diffusivities, which we multiplied by our own heat capacities. For 19 oxide and nitride films the median was 0.8 too, but that range was 0.5 to 1.6, and it predicted the changes between one laboratory's films no better than assuming none. In–Zn and In–Ga–Zn oxides read 0.45 to 0.75, and no oxide of Hf or Zr could be checked. Other temperatures are nearly unchecked, and the cold values can be much lower still, as Si₃N₄'s was at 100 K.", "at_300_k_w_per_m_k": 1.01, "along_x_y_and_z_at_300_k_w_per_m_k": [0.974, 1.01, 1.04], "by_temperature_w_per_m_k": {"100 K": 0.403, "150 K": 0.618, "200 K": 0.786, "250 K": 0.913, "300 K": 1.01, "400 K": 1.13, "500 K": 1.2, "600 K": 1.24}}, "dielectric_response": {"method": "Perturbation theory in r²SCAN+rVV10 by our DFT code, on a shifted 2×2×2 mesh, with the ions' part from the harmonic modes at Γ. One soft mode can dominate that part in a cell.", "known_error": "These weren't themselves checked against measurements. In 356 oxide cells both constants were a median 2% above those of a method in VASP, whose static constant erred by about 25% against measured oxides. That one was 1.6 to 1.8 times too high for five of nine films with much La or Zr, and only 0.4 to 0.6 of the four highest measured constants, those of Nb₂O₅, SrTa₂O₆, LaLuO₃ and a bismuth borate.", "electronic_dielectric_constant": 3.24, "static_dielectric_constant": 12.4, "mean_born_charges_e": {"Al": 2.76, "Hf": 4.45, "N": -2.46, "O": -2.0, "Sr": 2.56}}, "run_times": ["r²SCAN+rVV10 relaxation, perturbation theory with a field and Allen–Feldman sums in our DFT code (100 atoms): 463 s on 16 vCPUs (AMD EPYC)."]}